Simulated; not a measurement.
{"film": "amorphous In–Ga–Zn oxide (In:Ga:Zn = 10:1:1)", "defect": "an added O₂ molecule", "series": "O₂ molecules in amorphous In–Ga–Zn oxide (In:Ga:Zn = 10:1:1), from site to site", "method": "Plane-wave PAW DFT in our DFT code, at the one k-point (¼, ¼, ¼) and at the film's own fixed lattice. r²SCAN found the structures, with the middle of a smooth cutoff at 330 eV in the searches and then at 540 eV. HSE06, DD-PBE0 and HISS are single points at those structures, at 510 eV. DD-PBE0 has 1/ε∞ = 0.25 of exact exchange, by the film's calculated ε∞, and HISS is a double range-separated hybrid. An even number of electrons was relaxed without spin, and then tested for a lower magnetic state in r²SCAN, but not in the hybrids. \"HSE06, relaxed\" is no single point, but has each structure converged again in HSE06. At each charge DFT relaxed starting structures about the site. Where a first round of those gave a form of the wanted sort, with an even number of electrons, a learned potential proposed more. The lowest form of that sort was taken, which needn't be the lowest in the cell. Where hops were searched, it then settled, step by step, into any lower minimum that it reaches with its charge kept, either over less than 0.2 eV or, if that minimum is no hop away, by a way no higher than its lowest hop. The film wasn't annealed about it. The two added O stay bonded: as a molecule at 0, a superoxide at −1 and a peroxide at −2. Unlike other even forms, the molecule was relaxed with spin, as a triplet, and has to keep at least 1.4 of its spin of 2 on its own atoms. Two separate added O may lie lower, and so may the charge −4, as two oxide ions. The first starts lay within about 3.5 Å of the chosen O, and were followed wherever they relaxed to. No dispersion correction was added, which would lower a molecule's energy in the film. Its turning and rattling are treated as harmonic vibrations, which is crude in a wide void. A formation energy has the Fermi level at the same method's conduction edge, counts O from ½O₂ at rest, and has Kumagai and Oba's correction for a charge's images. A level (q/q′) is the Fermi level at which those charges' lowest forms tie. Unless they say otherwise, levels are counted from the same method's conduction edge in the perfect cell, with its atoms at rest, so a positive one is in the band. The valence edge is that cell's highest filled level, and a level under it means that the holes would rather be in the band. Two charges' forms may lie at different places, and what is calculated from both then includes the energy of that move. The edges are from a 2×2×2 mesh through Γ. Electrons that spread over more than a quarter of the atoms are the band's, and give no value. Atoms' charges and spins, lengths and harmonic wavenumbers are r²SCAN's, the last with all but the defect's own atoms held. A free energy adds the ideal gases, those atoms' modes and an O₂'s spin states, less the chosen O's three modes for each O of the film that those atoms include or replace, and no other change in the film's vibrations or edges. To see whether the glass itself had relaxed, each of r²SCAN's forms was undone and relaxed, which can miss a gain. A form one hop away wasn't, and may include one. It's the end of a hop that was recorded, and others may end lower. In, Ga and Zn count as bonded to O, F or N within 2.65, 2.35 and 2.5 Å, and to Cl within 0.35 more. Two anions are bonded within 2.1 Å, or 2.3 with Cl. A metal's count of O leaves out an added O₂. Its bond to O is broken or made if it passes that length by 0.15 Å on both sides. Coordinates are in Å from the middle of the defect's anions, or from the O that has most of a lone hole, as are a form's distances to the chosen site and to other forms. The film's change leaves out any atom that is added or taken out, with its bonds.", "film's_making": "The film is modelled by 7 cubic, periodic and stoichiometric cells of 177 atoms, with no surface and no hydrogen of their own. A learned potential cooled each from a melt, at 30 K/ps from 1,900 to 700 K, at no pressure. Most compositions were cooled more slowly, but those like this one then tend to crystallise. 1 more of this film's cells was dropped for beginning to crystallise. r²SCAN relaxed the cells to zero pressure, though a cube keeps a shear stress of about 1 GPa, and aged them: it put a vacancy (neutral, and +2) or a proton at each O, or a hydride beside each metal atom, relaxed, undid that and relaxed again, and kept any form that was over 0.04 eV lower with no O–O or metal–metal bond. A wider search can still find lower ones. A sputtered or ALD film isn't made so, and its structure may differ.", "known_errors": "At 30 sites of ten such defects in three compositions, r²SCAN's search was repeated with up to twice the starts and other random shakes. Of their 55 forms, 51 kept their energy within 0.05 eV. The other four differed by 0.3 to 0.5 eV (20 to 35% of r²SCAN's mean gap), two each way, so a search can miss a lower form. In cells four times as large, relaxed again in r²SCAN at the lower cutoff and with no new search, 55 formation energies moved by 0.13 eV, and 39 levels by 0.12 (root mean squares; both about 9% of that gap). Those of charged added O, of two holes and of two trapped electrons moved by up to 0.5. At the same structures, 16 r²SCAN levels differed in VASP by 0.04 eV, and 47 formation energies by 0.08 (root mean squares; 3 and 6% of that gap). From each method's conduction edge, 27 two-electron levels of added O, and of N, F or Cl in an O's place, lay on average 0.60 eV higher in r²SCAN than in the RPA with G₀W₀'s edge, and 0.42 higher in HSE06 (20 and 14% of G₀W₀'s gap). DD-PBE0's and HISS's differed from the RPA's by 2 and 4% of it (root mean squares).", "lab_check": "No energy or level of this defect in an amorphous film was compared with a measurement, so those and their trends with composition are unchecked. We found no sound measured energy of a peroxide of In, Ga or Zn. In crystals, the enthalpies of making Li₂O₂, SrO₂ and BaO₂ from their metals' oxides and O₂ were compared with measured ones, at 298 K and with r²SCAN's harmonic modes. HSE06's were too high by 0.29 eV for each added O (a root mean square; 49% of their size), which misses our bar of 0.2 eV, DD-PBE0's by 49%, HISS's by 41% and r²SCAN's by 27%. HSE06's changes between metals were off by 17% of the measured changes, within our bar of 50%. HSE06's gap of amorphous InGaZnO₄ is 21% under measured ones, and DD-PBE0's and HISS's are 8 to 9% over.", "cell": {"atoms": "In60 Ga6 Zn6 O105", "side_Å": 13.31, "film's_density_g/cm³": 6.57}, "site": "cell 6, site 116, an O that was chosen beside its cell's widest void", "cell's_gap_eV": {"r²SCAN": 1.04, "HSE06": 2.03, "DD-PBE0": 2.72, "HISS": 2.94, "HSE06, relaxed": 2.1}, "calculated_static_permittivity_in_the_correction": 14.6, "charges": [{"charge": "0", "starting_structures": "28, of which 7 shared their charge with a band, or had another spin on the molecule", "it_is": "a triplet O₂ molecule", "bonds": ["O–O at 1.207 Å"], "its_anions": [{"atom": "O", "its_metals_(and_how_many_O_each_has)": "Zn at 2.49 Å (4 O)", "Bader_charge_e": -0.07, "spin": 0.88}, {"atom": "O", "its_metals_(and_how_many_O_each_has)": "none", "Bader_charge_e": -0.06, "spin": 0.93}], "from_the_chosen_site_Å": 2.2, "film's_change": {"furthest_move": "In by 0.46 Å", "bonds_made": "1 In–O"}, "atoms_within_3.5_Å_xyz": "O 0.29 0.24 0.47; O -0.29 -0.24 -0.47; O 1.85 -1.64 -0.87; O 1.49 1.58 -1.47; Zn 0.06 -0.99 2.63; O -2.80 -0.21 0.53; O -1.39 2.53 -0.13; O -0.44 -2.54 1.50; O -0.79 0.75 2.90; In -2.25 1.59 1.55; In 0.58 3.15 -0.33; In -2.09 -0.61 -2.47; O -2.10 -2.32 -1.22; In 0.83 -3.31 -0.06; In -2.49 -2.22 0.89", "its_own_atoms'_wavenumbers_cm⁻¹": [1552, 198, 185, 171, 131, 85], "formation_energy_eV": {"r²SCAN": 0.6, "HSE06": 1.05, "DD-PBE0": 1.03, "HISS": 0.97, "HSE06, relaxed": 1.02}, "to_add_for_a_free_energy_eV": {"against": "0.2 bar of O₂", "100 °C": 0.63, "250 °C": 0.86}}, {"charge": "−1", "starting_structures": "14, of which 1 shared their charge with a band, or had another spin on the molecule", "it_is": "a superoxide ion", "bonds": ["O–O at 1.361 Å"], "its_anions": [{"atom": "O", "its_metals_(and_how_many_O_each_has)": "In at 2.36 Å (5 O), In at 2.37 Å (5 O)", "Bader_charge_e": -0.52, "spin": 0.31}, {"atom": "O", "its_metals_(and_how_many_O_each_has)": "Ga at 2.17 Å (4 O), In at 2.51 Å (5 O)", "Bader_charge_e": -0.44, "spin": 0.43}], "from_the_chosen_site_Å": 2.53, "film's_change": {"furthest_move": "O by 2.30 Å", "move_over_0.5_Å": "13 O, 1 Ga and 4 In", "bonds_broken": "11 In–O and 1 Ga–O", "bonds_made": "12 In–O and 1 Ga–O"}, "its_own_atoms'_wavenumbers_cm⁻¹": [1029, 323, 256, 243, 204, 188], "formation_energy_eV": {"r²SCAN": 0.45, "HSE06": 0.86, "DD-PBE0": 0.55, "HISS": 0.27, "HSE06, relaxed": 0.8}, "of_which_the_images'_correction_in_r²SCAN_eV": 0.07, "to_add_for_a_free_energy_eV": {"against": "0.2 bar of O₂"}}, {"charge": "−2", "starting_structures": "49", "it_is": "a peroxide ion", "bonds": ["O–O at 1.487 Å"], "its_anions": [{"atom": "O", "its_metals_(and_how_many_O_each_has)": "In at 2.21 Å (5 O), In at 2.24 Å (5 O), In at 2.57 Å (5 O)", "Bader_charge_e": -0.74}, {"atom": "O", "its_metals_(and_how_many_O_each_has)": "Ga at 2.02 Å (4 O), In at 2.43 Å (5 O), In at 2.53 Å (4 O)", "Bader_charge_e": -0.73}], "from_the_chosen_site_Å": 2.45, "film's_change": {"furthest_move": "O by 2.30 Å", "move_over_0.5_Å": "12 O, 1 Ga and 6 In", "bonds_broken": "13 In–O and 1 Ga–O", "bonds_made": "13 In–O and 1 Ga–O"}, "atoms_within_3.5_Å_xyz": "O 0.06 -0.67 0.32; O -0.06 0.67 -0.32; Ga 1.82 1.26 -0.79; In -2.16 -0.39 -0.95; In -0.88 -0.25 2.28; In 0.72 -2.27 -1.09; O -2.60 -0.14 1.05; O 2.63 0.76 0.87; In -0.38 2.88 0.87; O -1.07 -1.72 -2.31; O 1.17 1.36 -2.58; O -0.13 1.75 2.63; O 2.30 -1.19 -1.89; O 1.36 3.00 -0.20; O 1.66 -2.76 0.83; O 1.15 -0.84 3.06", "its_own_atoms'_wavenumbers_cm⁻¹": [896, 456, 362, 282, 240, 182], "formation_energy_eV": {"r²SCAN": -0.16, "HSE06": -0.01, "DD-PBE0": -0.64, "HISS": -1.14, "HSE06, relaxed": -0.1}, "of_which_the_images'_correction_in_r²SCAN_eV": 0.35, "to_add_for_a_free_energy_eV": {"against": "0.2 bar of O₂"}}], "between_the_charges'_forms_in_r²SCAN_Å": {"0 and −1": 4.4, "0 and −2": 4.3, "−1 and −2": 0.1}, "levels_from_the_conduction_edge_eV": {"(0/−2)": {"r²SCAN": -0.38, "HSE06": -0.53, "DD-PBE0": -0.83, "HISS": -1.06, "HSE06, relaxed": -0.56}, "(0/−1)": {"r²SCAN": -0.15, "HSE06": -0.19, "DD-PBE0": -0.48, "HISS": -0.7, "HSE06, relaxed": -0.22}, "(−1/−2)": {"r²SCAN": -0.62, "HSE06": -0.87, "DD-PBE0": -1.18, "HISS": -1.42, "HSE06, relaxed": -0.9}}, "correlation_energy_U,_the_second_electron's_level_less_the_first's_eV": {"r²SCAN": -0.47, "HSE06": -0.69, "DD-PBE0": -0.7, "HISS": -0.72, "HSE06, relaxed": -0.68}, "stablest_of_these_charges_at_the_conduction_edge,_before_any_hop": {"r²SCAN": "−2", "HSE06": "−2", "DD-PBE0": "−2", "HISS": "−2", "HSE06, relaxed": "−2"}, "those_methods_agree_on_it": true, "notes": ["At charge −1, the film doesn't go back once the defect is undone, but in r²SCAN stays 0.13 eV over where it began.", "At charge −2, the film doesn't go back once the defect is undone, but in r²SCAN stays 0.13 eV over where it began."], "note_on_the_runs": "A run of rough relaxations has up to four, with the time of all and the steps of the longest.", "run_times": ["rough r²SCAN relaxations of a search, in our DFT code, 8 runs (177 to 179 atoms): 35 to 1,793 s each on 8 vCPUs (AMD EPYC, AMD EPYC 9755, Intel Xeon).", "rough r²SCAN relaxations of a search, in our DFT code, 34 runs (177 to 179 atoms): 110 to 1,575 s each on 4 vCPUs (AMD EPYC, Intel Xeon).", "relaxations with a learned potential, and not DFT, 2 runs (179 atoms): 7 to 8 s each on one shared H100.", "r²SCAN relaxation and single point, in our DFT code (179 atoms): 562 s on 16 vCPUs (AMD EPYC).", "single points in HSE06, DD-PBE0, HISS, with the search for lower states, in our DFT code, 3 runs (179 atoms): 40 to 280 s each on one H100.", "HSE06 relaxation and single point, in our DFT code, 3 runs (179 atoms): 24 to 92 s each on one H100.", "r²SCAN force constants by finite differences, in our DFT code, 4 runs (177 to 179 atoms): 532 to 1,671 s each on 8 vCPUs (AMD EPYC, AMD EPYC 9755).", "r²SCAN relaxation and single point, in our DFT code, 4 runs (177 to 179 atoms): 216 to 490 s each on 8 vCPUs (AMD EPYC, AMD EPYC 9755).", "the molecule O₂ in each method, in our DFT code (2 atoms): 82 s on one H200.", "r²SCAN relaxation and single point, in our DFT code (177 atoms): 12 s on one H200.", "single points in HSE06, DD-PBE0, HISS, with the search for lower states, in our DFT code (177 atoms): 38 s on one H200.", "HSE06 relaxation and single point, in our DFT code (177 atoms): 21 s on one H200.", "single points in r²SCAN, HSE06, DD-PBE0, HISS, with the search for lower states, in our DFT code (177 atoms): 131 s on one H200.", "single points in HSE06, with the search for lower states, in our DFT code (177 atoms): 39 s on one H200."]}